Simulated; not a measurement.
{"film": "amorphous HfAl₂O₅", "guest": "Pb", "method": "Plane-wave PAW DFT in our DFT code, at Γ, in fixed periodic cells with one added atom of the guest. Many starts were proposed by a learned potential, and r²SCAN found every structure here, with a cutoff of 330 eV, coarse grids and a held total spin. Energies are single points at those structures, with a free spin and the program's search for lower electronic states, in r²SCAN, r²SCAN+rVV10 and PBEsol at 570 eV, and in HSE06 and DD-PBE0 at 510 eV. (The cutoffs are smooth, and the program's warnings quote their upper ends, 10% higher.) Another method may prefer another site, spin or path than r²SCAN's. DD-PBE0 is PBE0 with 1/ε∞ of exact exchange, here 0.3. A full shell with a wide gap was tested for a magnetic state only in r²SCAN. There is no spin–orbit coupling, and no thermal or zero-point term. A cell's highest filled and lowest empty Kohn–Sham levels are given where they lie at the guest, shifted for its images, which can put them outside the gap.", "cells": "The film is modelled by 6 periodic cells, with no surface, which were chosen from 8 for a low energy and a wide gap. First the learned potential PET-MAD-S 1.6 quenched them from the melt at a median rate of about 70 K/ps, with springs to keep hot anions from pairing. r²SCAN, in an earlier build of our DFT code, then aged each by keeping whichever of over 100 local disturbances lowered it, and r²SCAN+rVV10 relaxed it to zero stress. This record uses 2 of them.", "check_against_measurements": "We found no measured energy of solution or charge level to check these against. Ten ions' bonds in silica, two silicate glasses and As₂Se₃ were a mean of 3.7% from those in X-ray absorption, and mostly too long, which missed our mark of 3%. The measured ions have compensating charges nearby, which these lack, and six are in a glass of another composition.", "known_errors": "Cells scatter by a median 0.14 eV, and in 10 trials another seed's first search moved the stablest energy by a mean of 0.15 eV (each about 6% of a typical one), and at worst by 0.65 eV. In cells four times as large, 9 energies at charge +1 moved by a mean of 0.02 eV (about 1%), 16 at +2 by 0.10 eV (2%), and 10 at higher charges by 0.25 eV (5%), and at worst by 0.53 eV. About a tenth of charged sites have a potential that is centred away from the guest, and can be further off. VASP's r²SCAN, at the same structures, differed from 21 energies of solution by a mean of 0.04 eV (1.5%). A search twice as hard found a site over 0.1 eV lower for 16 of 81 charges, and ended that much higher for 3. Real films have rarer and deeper sites, and other defects, than a few small cells do, and their density may differ.", "film_alone": {"atoms_in_a_cell": {"Al": 28, "Hf": 14, "O": 70}, "density_g_per_cm3": 5.83, "r²SCAN_permittivity_at_Γ_as_a_median_of_three_cells": {"static": 13.56, "optical": 3.38}, "gap_at_Γ_eV": {"r²SCAN": 4.77, "r²SCAN+rVV10": 4.72, "PBEsol": 4.12, "HSE06": 5.89, "DD-PBE0": 7.15}}, "definitions": "An energy of solution is that of moving one atom from its own crystal (fcc Pb, relaxed in each semilocal method on a dense mesh), or from the vacuum, to the lowest site found in a cell. Any electrons go to or from the middle of that method's gap. A real contact sets another Fermi level, and each eV higher adds the charge × 1 eV, so a negative energy needn't mean that the metal dissolves. A charge is the whole cell's, and needn't be the guest's oxidation state. Its images are corrected by Kumagai and Oba's scheme. Charges from 0 to +4 were tried. A learned potential relaxed over 100 starts in a cell, in its voids and its bonds, and at each charge r²SCAN relaxed the lowest few and some others. In cell 1 r²SCAN also started from low sites found there for Ca, Ag and W. In cell 2 r²SCAN also started from low sites found there for Ta, Sn and Au. The guest replaces no atom, so a slow reaction with the film could end lower. A charge has values only if r²SCAN leaves no loose electron, hole or spin in the film in at least half of the cells, though the film's own bonds may take up or give a pair of electrons. A level under 0 or over the gap lies in a band. Two of the film's atoms count as bonded up to 0.33 Å over their covalent radii's sum, unless both are Si, Ge, B or P and they share two or more N, O or C neighbours. A bond is listed as broken or made only if their distance also changes by over 0.5 Å, and a metal's contacts with metals, Si or Ge aren't listed.", "stablest_charge_at_mid-gap": {"r²SCAN": "+2", "r²SCAN+rVV10": "+2", "PBEsol": "+2", "HSE06": "+2", "DD-PBE0": "+2"}, "its_mean_energy_of_solution_eV": {"from_its_crystal": {"r²SCAN+rVV10": 0.1, "PBEsol": 0.35}, "from_the_free_atom": {"r²SCAN+rVV10": -3.0, "PBEsol": -2.99, "HSE06": -2.54, "DD-PBE0": -2.71}}, "references'_moments_μB": {"the_free_atom": 2.0}, "mean_charge_levels_over_the_valence_edge_eV": {"r²SCAN": {"+4/+2": 0.04, "+2/+1": 3.44}, "r²SCAN+rVV10": {"+4/+2": 0.04, "+2/+1": 3.4, "+1/0": 3.51}, "PBEsol": {"+4/+2": -0.08, "+2/0": 3.08}, "HSE06": {"+4/+2": 0.85, "+2/+1": 4.27, "+1/0": 4.3}, "DD-PBE0": {"+4/+2": 1.55, "+2/+1": 4.98, "+1/0": 5.01}}, "methods_agree_on": {"the_stablest_charge": true, "the_sign_from_its_crystal": true, "the_sign_from_the_free_atom": true}, "by_charge": {"0": {"mean_from_its_crystal_eV": {"r²SCAN": 2.59, "r²SCAN+rVV10": 2.29, "PBEsol": 2.39}, "mean_from_the_free_atom_eV": {"r²SCAN": -0.22, "r²SCAN+rVV10": -0.81, "PBEsol": -0.95, "HSE06": 0.14, "DD-PBE0": 0.14}, "r²SCAN_lowest_sites": {"cell 1": {"from_its_crystal_eV": 3.41, "film's_bonds_changed": {"broken": {"Al–O": 11, "Hf–O": 5}, "made": {"Al–O": 6, "Hf–O": 6}}, "neighbours_Å": "O 2.37, O 2.42, O 2.48, Hf 3.19", "guest's_Bader_charge_e": 0.24, "cell's_moment_μB": 0, "highest_filled_level": {"over_the_film's_valence_edge_eV": 2.45, "share_on_the_guest": 0.38}}, "cell 2": {"from_its_crystal_eV": 1.78, "film's_bonds_changed": {"broken": {"Al–O": 9, "Hf–O": 8}, "made": {"Al–O": 12, "Hf–O": 5}}, "neighbours_Å": "O 2.35, O 2.52, O 2.69", "guest's_Bader_charge_e": 0.51, "cell's_moment_μB": 0, "atoms_within_3.6_Å_of_the_guest_xyz": "O 2.25 0.56 -0.40; O 1.12 -0.91 -2.07; O -0.48 1.92 1.82; O -1.83 -0.38 -2.15; O -2.74 0.99 0.39; Hf 2.48 -1.66 -0.55; O 0.28 2.97 -0.58; O 1.74 0.49 2.50; Hf -1.60 2.84 0.44; O -2.15 -1.53 1.98; Al -3.05 0.45 -1.28; Al -2.80 0.08 1.89; Hf 1.63 -1.57 2.67; Al 0.22 -2.33 -2.64"}}}, "+1": {"mean_from_its_crystal_eV": {"r²SCAN+rVV10": 1.14, "PBEsol": 1.39}, "mean_from_the_free_atom_eV": {"r²SCAN+rVV10": -1.96, "PBEsol": -1.95, "HSE06": -1.21, "DD-PBE0": -1.3}, "r²SCAN_lowest_sites": {"cell 1": {"charge_correction_in_that_eV": 0.05, "film's_bonds_changed": {"broken": {"Al–O": 16, "Hf–O": 8}, "made": {"Al–O": 11, "Hf–O": 7}}, "neighbours_Å": "O 2.37, O 2.51, O 2.69", "guest's_Bader_charge_e": 0.93, "cell's_moment_μB": 1.0, "guest's_Hirshfeld_moment_μB": 0.45, "atoms_within_3.6_Å_of_the_guest_xyz": "O -0.35 -0.36 2.32; O 2.14 0.79 1.05; O -2.35 0.99 -0.87; O 0.94 -0.33 -2.64; O -1.51 1.89 1.62; O -1.75 -1.26 -2.11; O 1.34 2.25 -1.51; Al 0.38 -1.89 2.40; O -2.77 -1.13 1.00; Al 2.64 1.75 -0.35; Al -2.99 -0.74 -0.90; O 2.07 -1.86 1.92; Al -1.23 0.95 3.08; Al 1.20 1.39 -3.00; Al -2.85 2.13 0.48"}, "cell 2": {"from_its_crystal_eV": 1.13, "charge_correction_in_that_eV": 0.1, "film's_bonds_changed": {"broken": {"Al–O": 9, "Hf–O": 8}, "made": {"Al–O": 12, "Hf–O": 5}}, "neighbours_Å": "O 2.33, O 2.54, O 2.57", "guest's_Bader_charge_e": 0.9, "cell's_moment_μB": 1.0, "guest's_Hirshfeld_moment_μB": 0.37, "atoms_within_3.6_Å_of_the_guest_xyz": "O 2.26 0.47 -0.32; O 1.18 -0.93 -2.05; O -0.44 1.80 1.79; O -1.75 -0.35 -2.10; O -2.62 0.94 0.40; O 0.32 2.87 -0.55; O 1.76 0.40 2.50; Hf 2.57 -1.66 -0.56; O -2.07 -1.55 2.02; Hf -1.59 2.84 0.49; Al -3.02 0.44 -1.26; Al -2.72 0.06 1.93; Al 0.28 -2.36 -2.61"}}}, "+2": {"mean_from_its_crystal_eV": {"r²SCAN+rVV10": 0.1, "PBEsol": 0.35}, "mean_from_the_free_atom_eV": {"r²SCAN+rVV10": -3.0, "PBEsol": -2.99, "HSE06": -2.54, "DD-PBE0": -2.71}, "r²SCAN_lowest_sites": {"cell 1": {"charge_correction_in_that_eV": 0.41, "film's_bonds_changed": {"broken": {"Al–O": 16, "Hf–O": 8}, "made": {"Al–O": 12, "Hf–O": 7}}, "neighbours_Å": "O 2.31, O 2.43, O 2.48, O 2.52", "guest's_Bader_charge_e": 1.44, "cell's_moment_μB": 0}, "cell 2": {"from_its_crystal_eV": 0.64, "charge_correction_in_that_eV": 0.41, "film's_bonds_changed": {"broken": {"Al–O": 10, "Hf–O": 8}, "made": {"Al–O": 12, "Hf–O": 5}}, "neighbours_Å": "O 2.30, O 2.53, O 2.57, O 2.64, O 2.68, O 2.70", "guest's_Bader_charge_e": 1.39, "cell's_moment_μB": 0, "lowest_empty_level": {"over_the_film's_valence_edge_eV": 3.54, "share_on_the_guest": 0.36}, "atoms_within_3.6_Å_of_the_guest_xyz": "O 2.26 0.29 -0.29; O -0.47 1.72 1.79; O 1.16 -1.07 -2.02; O 0.32 2.56 -0.55; O -2.53 0.79 0.40; O -1.68 -0.41 -2.07; O 1.68 0.24 2.46; O 1.66 -2.53 1.08; Hf 2.61 -1.78 -0.62; Hf -1.64 2.76 0.51; Al -3.01 0.32 -1.25; O -1.99 -1.67 2.04; Al -2.68 -0.08 1.94"}}}, "+3": {"mean_from_its_crystal_eV": {"r²SCAN+rVV10": 2.6, "PBEsol": 2.66}, "mean_from_the_free_atom_eV": {"r²SCAN+rVV10": -0.5, "PBEsol": -0.68, "HSE06": -0.07, "DD-PBE0": -0.25}, "r²SCAN_lowest_sites": {"cell 1": {"charge_correction_in_that_eV": 0.86, "film's_bonds_changed": {"broken": {"Al–O": 16, "Hf–O": 8}, "made": {"Al–O": 12, "Hf–O": 7}}, "neighbours_Å": "O 2.30, O 2.42, O 2.46, O 2.54", "guest's_Bader_charge_e": 1.44, "cell's_moment_μB": 1.0, "highest_filled_level": {"over_the_film's_valence_edge_eV": -0.41}}, "cell 2": {"from_its_crystal_eV": 3.3, "charge_correction_in_that_eV": 0.93, "film's_bonds_changed": {"broken": {"Al–O": 10, "Hf–O": 8}, "made": {"Al–O": 10, "Hf–O": 7}}, "neighbours_Å": "O 2.16, O 2.20, O 2.43, O 2.58, O 2.59, O 2.62", "guest's_Bader_charge_e": 1.61, "cell's_moment_μB": 1.0, "guest's_Hirshfeld_moment_μB": 0.23, "highest_filled_level": {"over_the_film's_valence_edge_eV": -0.19, "share_on_the_guest": 0.24}, "lowest_empty_level": {"over_the_film's_valence_edge_eV": 0.53, "share_on_the_guest": 0.25}, "atoms_within_3.6_Å_of_the_guest_xyz": "O 1.02 -1.64 0.97; O -1.43 -0.63 -1.54; O 1.39 -1.06 -1.68; O -0.31 1.63 1.98; O 0.46 2.51 -0.41; O -2.43 0.72 0.65; Al -2.89 0.15 -0.99; Hf -1.52 2.72 0.73; O 1.89 0.25 2.71; Al -2.59 -0.10 2.21; Al 0.39 -2.49 -2.32; Hf 2.70 -2.12 -0.23; O -1.92 -1.69 2.32; O -1.76 2.75 -1.41"}}}, "+4": {"mean_from_its_crystal_eV": {"r²SCAN": 5.1, "r²SCAN+rVV10": 4.75, "PBEsol": 4.63}, "mean_from_the_free_atom_eV": {"r²SCAN": 2.29, "r²SCAN+rVV10": 1.65, "PBEsol": 1.29, "HSE06": 1.65, "DD-PBE0": 1.33}, "r²SCAN_lowest_sites": {"cell 1": {"from_its_crystal_eV": 4.86, "charge_correction_in_that_eV": 1.44, "film's_bonds_changed": {"broken": {"Al–O": 11, "Hf–O": 5}, "made": {"Al–O": 4, "Hf–O": 7}}, "neighbours_Å": "O 2.05, O 2.05, O 2.11, O 2.40, O 2.47, O 2.51", "guest's_Bader_charge_e": 2.07, "cell's_moment_μB": 0, "lowest_empty_level": {"over_the_film's_valence_edge_eV": 1.27, "share_on_the_guest": 0.29}}, "cell 2": {"from_its_crystal_eV": 5.34, "charge_correction_in_that_eV": 1.39, "film's_bonds_changed": {"broken": {"Al–O": 8, "Hf–O": 1}, "made": {"Al–O": 7, "Hf–O": 1}}, "neighbours_Å": "O 2.08, O 2.10, O 2.12, O 2.12, O 2.12", "guest's_Bader_charge_e": 2.19, "cell's_moment_μB": 0, "lowest_empty_level": {"over_the_film's_valence_edge_eV": 1.88, "share_on_the_guest": 0.3}}}}}, "doubts": ["Some of these results are doubtful; see the notes after them."], "notes_on_the_results": {"doubts": ["At charge 0 in cell 1, the film ends 0.92 eV lower in r²SCAN once the guest is taken out again, and that gain isn't counted.", "At charge 0 in cell 2, the film ends 0.13 eV lower in r²SCAN once the guest is taken out again, and that gain isn't counted.", "At charge +1 in cell 2, the film ends 0.13 eV lower in r²SCAN once the guest is taken out again, and that gain isn't counted.", "At charge +2 in cell 2, the film ends 0.13 eV lower in r²SCAN once the guest is taken out again, and that gain isn't counted.", "At charge +3 in cell 1, in r²SCAN, r²SCAN+rVV10, PBEsol, HSE06 and DD-PBE0, a hole lies in the film, or in a new bond between its anions.", "At charge +4 in cell 1, the film ends 0.39 eV lower in r²SCAN once the guest is taken out again, and that gain isn't counted.", "At charge +4, the cells' sites rank quite differently in HSE06 and DD-PBE0 than in r²SCAN, so the mean there is probably too high, and its levels unsure."]}, "run_times": ["the guest's starting places, by geometry alone, 2 runs: 6 to 9 s each on 4 vCPUs (AMD EPYC 9755).", "relaxations with a learned potential, and not DFT, 20 runs (113 atoms): 4 to 21 s each on one shared H100.", "relaxations at each charge, in r²SCAN at the searches' cutoff, in our DFT code, 2 runs (113 atoms): 122 to 131 s each on one H100.", "relaxations at each charge, in r²SCAN at the searches' cutoff, in our DFT code, 13 runs (113 atoms): 217 to 1,887 s each on 4 vCPUs (AMD EPYC 9755).", "relaxations of the film with the guest taken out, in r²SCAN at the searches' cutoff, in our DFT code, 7 runs (112 atoms): 252 to 748 s each on 4 vCPUs (AMD EPYC 9755).", "single points in r²SCAN, with the search for lower states, in our DFT code, 7 runs (112 atoms): 153 to 401 s each on 8 vCPUs (AMD EPYC 9755).", "single points in r²SCAN, then r²SCAN+rVV10, then PBEsol, with the search for lower states, in our DFT code, 12 runs (112 to 113 atoms): 82 to 423 s each on 8 vCPUs (AMD EPYC, AMD EPYC 9755).", "single points in HSE06, then DD-PBE0, with the search for lower states, in our DFT code, 2 runs (112 atoms): 20 to 22 s each on one H200.", "single points in HSE06, then DD-PBE0, with the search for lower states, in our DFT code, 10 runs (113 atoms): 16 to 38 s each on one H100.", "the free atom in r²SCAN, in our DFT code (1 atoms): 520 s on 8 vCPUs (AMD EPYC).", "the free atom in r²SCAN+rVV10, in our DFT code (1 atoms): 533 s on 8 vCPUs (AMD EPYC).", "the free atom in PBEsol, in our DFT code (1 atoms): 472 s on 8 vCPUs (AMD EPYC).", "the free atom in HSE06, in our DFT code (1 atoms): 110 s on 8 vCPUs (AMD EPYC).", "the free atom in DD-PBE0, in our DFT code (1 atoms): 103 s on 8 vCPUs (AMD EPYC).", "the guest's own crystal, relaxed in r²SCAN, in our DFT code (1 atoms): 16 s on 8 vCPUs (AMD EPYC).", "the guest's own crystal, relaxed in r²SCAN+rVV10, in our DFT code (1 atoms): 16 s on 8 vCPUs (AMD EPYC).", "the guest's own crystal, relaxed in PBEsol, in our DFT code (1 atoms): 12 s on 8 vCPUs (AMD EPYC)."]}